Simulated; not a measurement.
{"material": "amorphous Si₇₂Y₂₈ oxynitride with 42% N", "family": "silicate glasses and oxynitrides", "design": {"base": "Si", "second": "Y", "second_percent": 28, "third": null, "third_percent": 0, "fourth": null, "fourth_percent": 0, "nitrogen": 42}, "nominal_atomic_percent": {"N": 25.45, "O": 35.14, "Si": 28.38, "Y": 11.04}, "method": "One cell of this glass, which learned potentials quenched from the melt and DFT then relaxed. One cell's values scatter about the glass's. Springs kept the hot anions from pairing. So fast a quench leaves more disorder than a real glass has, and the composition may really crystallise or unmix. VASP then calculated the cells in r²SCAN+rVV10 at one k-point, without spin. A cell counts as relaxed if no force is over 0.15 eV/Å. A learned potential proposes how the ions follow a strain or a field, and directions in which it slides are pinned. That can leave one cell's modulus a fifth too high. The moduli are Voigt's averages, an upper bound. Neighbours are counted within 1.32 times the cation's usual distance to its three nearest anions, and their means are over the cations. The mean bond length averages each kind of bond's median. The formation energy is from the elements' crystals and molecules, whose runs had their own cutoff and k-meshes, with no correction. The electrons' responses are plain r²SCAN's. The spectrum is of independent electrons on a finer mesh, with the empty bands raised by HSE06's shift. Tauc's line is fitted where α is 30,000 to 200,000 per cm, and no gap is given where it ends well below the cells' lowest transitions. The index is at 633 nm, from ε∞ in a finite field, with that spectrum's dispersion.", "check_against_measurements": {"summary": "Against measurements on dense films and bulk glasses of oxides and oxynitrides, this method's mean error, and its root-mean-square error in a change, were: density 1% low and 5% (45 cases); Young's modulus 18% low and 21% (29 cases); index 1% high and 3% (34 cases); dielectric constant κ 3% low and 37% (76 cases); Tauc gap 13% low and 23% (31 cases, and 1 with no value). Over amorphous materials of all sorts, they were 1% high and 2% for 50 bond lengths, and 1% high and 13% for 53 coordination numbers. No formation energy or thermal conductivity was compared.", "properties": {"density": {"bar": "met", "least_change_taken_as_resolved": "12%"}, "Young's modulus": {"bar": "missed, with an error in a change of 21% (23% among films), against a bar of 11% and 64% for predicting no change", "least_change_taken_as_resolved": "26%"}, "refractive index": {"bar": "missed, with an error in a change of 4.1% among films, against a bar of 3.5% and 19% for predicting no change", "least_change_taken_as_resolved": "7%"}, "dielectric constant κ": {"bar": "missed, with an error in a change of 37% (45% among films), against a bar of 15% and 90% for predicting no change", "least_change_taken_as_resolved": "45%"}, "Tauc gap": {"bar": "missed, with an error in a change of 23%, against a bar of 9% and 39% for predicting no change", "least_change_taken_as_resolved": "26%"}, "mean bond length": {"bar": "missed, with an error in a change of 2.7% among films, against a bar of 2% and 22% for predicting no change", "least_change_taken_as_resolved": "4%"}, "mean coordination number": {"bar": "missed, with an error in a change of 13% (15% among films), against a bar of 10% and 69% for predicting no change", "least_change_taken_as_resolved": "17%"}}}, "atoms_in_the_cell": {"N": 25, "O": 35, "Si": 28, "Y": 11}, "density_g_per_cm3": 3.514, "youngs_modulus_gpa": 141.047, "mean_coordination": 4.769, "mean_bond_length_angstrom": 1.978, "formation_energy_ev_per_atom": -2.392, "static_dielectric_constant": 9.122, "refractive_index": 1.864, "tauc_gap_ev": 4.842, "bulk_modulus_gpa": 105.016, "shear_modulus_gpa": 55.263, "electronic_dielectric_constant": 3.386, "hse06_gap_between_levels_at_gamma_ev": 4.576, "failures": [], "structure_from_the_learned_potential": {"cubic_cell_side_angstrom": 10.813, "positions_angstrom": {"N": [[10.584, 7.114, 7.175], [9.959, 7.213, 4.496], [3.309, 2.846, 5.9], [1.538, 9.438, 1.454], [2.204, 6.915, 0.457], [2.08, 0.696, 5.886], [1.935, 8.776, 6.35], [1.368, 5.418, 5.163], [5.901, 4.724, 2.587], [10.788, 9.942, 7.502], [8.719, 8.852, 3.14], [8.512, 4.672, 10.701], [1.268, 2.503, 7.746], [7.625, 3.86, 7.387], [7.429, 0.455, 3.172], [4.273, 1.77, 3.858], [8.371, 9.383, 5.939], [10.701, 10.099, 4.575], [7.655, 10.235, 0.946], [3.962, 1.587, 8.303], [6.34, 3.48, 9.738], [4.484, 5.449, 0.502], [9.849, 4.862, 6.265], [2.146, 5.184, 8.783], [10.532, 3.635, 9.522]], "O": [[8.38, 1.848, 9.757], [2.151, 3.0, 10.287], [9.161, 2.59, 5.372], [0.776, 0.95, 0.542], [7.766, 7.867, 10.655], [8.341, 6.196, 2.345], [10.468, 7.705, 1.686], [4.769, 7.92, 10.496], [2.911, 4.812, 2.826], [8.635, 0.704, 7.486], [2.98, 10.565, 10.084], [5.691, 10.623, 9.308], [7.709, 4.647, 4.659], [3.994, 3.075, 1.456], [6.93, 6.143, 8.69], [9.843, 9.966, 10.442], [4.194, 7.412, 2.314], [6.078, 1.814, 5.97], [5.545, 1.036, 1.327], [0.073, 4.377, 1.446], [6.095, 6.766, 4.388], [5.955, 8.886, 3.017], [8.103, 9.32, 8.696], [5.243, 4.289, 5.124], [3.663, 6.577, 4.606], [1.482, 2.295, 3.764], [7.716, 2.436, 1.256], [1.633, 7.182, 3.078], [4.096, 9.737, 7.671], [4.392, 8.903, 5.008], [4.92, 4.585, 7.917], [10.73, 6.132, 10.146], [4.284, 7.364, 7.201], [2.987, 0.836, 1.73], [1.539, 7.948, 8.983]], "Si": [[4.124, 0.029, 8.924], [2.721, 1.812, 7.181], [9.008, 9.907, 7.395], [2.336, 6.0, 3.874], [9.467, 8.89, 4.744], [4.927, 2.689, 5.238], [0.958, 10.168, 5.886], [2.718, 1.721, 4.643], [1.515, 6.499, 9.744], [1.31, 3.671, 9.016], [8.459, 3.989, 5.923], [0.793, 8.355, 7.599], [3.914, 7.033, 0.718], [6.484, 4.597, 8.362], [1.32, 7.803, 1.622], [7.156, 0.963, 1.594], [8.344, 9.344, 10.41], [9.363, 7.249, 2.874], [4.909, 7.793, 3.825], [10.695, 6.239, 5.71], [7.302, 9.627, 2.635], [3.644, 8.685, 6.455], [2.12, 10.741, 0.646], [6.291, 5.175, 4.126], [10.187, 4.664, 0.038], [4.335, 1.609, 2.167], [7.798, 3.146, 10.578], [4.382, 4.641, 1.983]], "Y": [[9.251, 5.621, 8.357], [1.576, 2.939, 1.598], [6.66, 1.634, 8.27], [3.445, 5.432, 6.59], [6.932, 6.023, 0.764], [7.971, 0.79, 5.227], [4.099, 3.78, 9.826], [10.283, 10.154, 1.889], [10.385, 1.2, 9.254], [5.873, 8.226, 8.754], [0.479, 3.263, 5.625]]}}, "structure_relaxed_by_dft": {"cubic_cell_side_angstrom": 10.811, "positions_angstrom": {"N": [[10.593, 7.108, 7.18], [9.96, 7.211, 4.493], [3.315, 2.84, 5.903], [1.553, 9.43, 1.475], [2.196, 6.91, 0.451], [2.072, 0.697, 5.887], [1.933, 8.769, 6.333], [1.368, 5.413, 5.166], [5.893, 4.713, 2.591], [10.791, 9.937, 7.486], [8.702, 8.839, 3.146], [8.509, 4.685, 10.703], [1.274, 2.508, 7.75], [7.627, 3.861, 7.39], [7.412, 0.455, 3.176], [4.277, 1.776, 3.854], [8.363, 9.363, 5.953], [10.685, 10.102, 4.567], [7.653, 10.239, 0.944], [3.973, 1.581, 8.298], [6.34, 3.482, 9.745], [4.472, 5.449, 0.499], [9.848, 4.861, 6.263], [2.14, 5.188, 8.776], [10.52, 3.65, 9.514]], "O": [[8.38, 1.86, 9.759], [2.144, 3.007, 10.295], [9.159, 2.58, 5.376], [0.779, 0.943, 0.566], [7.769, 7.87, 10.671], [8.34, 6.181, 2.343], [10.46, 7.719, 1.689], [4.766, 7.924, 10.487], [2.914, 4.811, 2.834], [8.643, 0.7, 7.499], [2.984, 10.56, 10.082], [5.704, 10.604, 9.292], [7.706, 4.642, 4.661], [3.984, 3.077, 1.456], [6.924, 6.144, 8.697], [9.846, 9.974, 10.445], [4.188, 7.407, 2.307], [6.094, 1.828, 5.965], [5.557, 1.066, 1.304], [0.092, 4.388, 1.432], [6.095, 6.767, 4.392], [5.942, 8.881, 3.003], [8.117, 9.301, 8.699], [5.236, 4.301, 5.126], [3.661, 6.596, 4.604], [1.481, 2.289, 3.762], [7.754, 2.437, 1.264], [1.621, 7.168, 3.072], [4.086, 9.74, 7.66], [4.393, 8.913, 5.004], [4.921, 4.57, 7.915], [10.724, 6.148, 10.136], [4.284, 7.362, 7.197], [3.001, 0.825, 1.732], [1.552, 7.959, 8.973]], "Si": [[4.131, 0.024, 8.918], [2.721, 1.804, 7.184], [9.013, 9.897, 7.399], [2.332, 5.998, 3.879], [9.456, 8.879, 4.748], [4.928, 2.695, 5.237], [0.955, 10.165, 5.875], [2.72, 1.718, 4.642], [1.516, 6.504, 9.732], [1.303, 3.677, 9.02], [8.457, 3.987, 5.924], [0.8, 8.356, 7.59], [3.907, 7.034, 0.711], [6.484, 4.591, 8.369], [1.315, 7.794, 1.618], [7.165, 0.97, 1.593], [8.346, 9.348, 10.414], [9.355, 7.241, 2.875], [4.9, 7.792, 3.823], [10.696, 6.239, 5.709], [7.292, 9.626, 2.631], [3.639, 8.685, 6.449], [2.129, 10.73, 0.653], [6.292, 5.175, 4.122], [10.184, 4.68, 0.036], [4.344, 1.612, 2.161], [7.799, 3.157, 10.586], [4.374, 4.641, 1.981]], "Y": [[9.242, 5.628, 8.353], [1.574, 2.927, 1.601], [6.661, 1.633, 8.264], [3.454, 5.433, 6.592], [6.92, 6.032, 0.774], [7.981, 0.782, 5.222], [4.093, 3.778, 9.827], [10.293, 10.151, 1.903], [10.371, 1.21, 9.243], [5.881, 8.22, 8.75], [0.473, 3.252, 5.636]]}}, "run_times": ["melt and quench on the learned potential PET-MAD-S 1.6 (with VASP's single points, to correct its pressure), 6 runs (99 to 104 atoms): 6,205 to 6,941 s each on 4 vCPUs (AMD EPYC).", "r²SCAN+rVV10 relaxation in VASP, 6 runs (99 to 104 atoms): 302 to 977 s each on 16 vCPUs (AMD EPYC).", "r²SCAN response to a field in VASP, 4 runs (99 to 104 atoms): 652 to 1,578 s each on 16 vCPUs (AMD EPYC, Intel Xeon).", "r²SCAN+rVV10 force constants in VASP, 4 runs (99 to 104 atoms): 373 to 733 s each on 16 vCPUs (AMD EPYC).", "r²SCAN+rVV10 elastic constants in VASP, 6 runs (99 to 104 atoms): 564 to 1,020 s each on 16 vCPUs (AMD EPYC, Intel Xeon).", "HSE06 levels in VASP, 4 runs (99 to 104 atoms): 190 to 262 s each on 16 vCPUs (AMD EPYC).", "r²SCAN optical spectrum in VASP, 4 runs (99 to 104 atoms): 603 to 682 s each on 16 vCPUs (AMD EPYC, Intel Xeon)."]}